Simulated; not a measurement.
{"formula": "Co4Nb2O9", "space_group": "P-3c1", "property": "relaxed structure and ground state", "method": {"name": "r²SCANh", "program": "dft", "in_general": "The crystal is relaxed with density functional theory in a plane-wave PAW code, using r²SCANh, a hybrid of r²SCAN with a tenth of exact exchange, with spin. DFT starts from a learned potential's guess (PET-MAD or PET-OMat) where that lies near the starting structure, and from the starting structure too where the guess goes far. A few collinear magnetic orders are tried wherever a moment survives, and the relaxation keeps the starting symmetry unless such an order lowers it. All this is at 0 K, for perfectly ordered crystals, without zero-point energy, spin–orbit coupling, a Hubbard U or long-range dispersion forces. Here r²SCAN relaxes each crystal first and searches its magnetic orders. r²SCANh then relaxes it again on a coarser k-mesh, and its energy is corrected to the usual mesh by the change that r²SCAN shows between the two. That leaves an error of about 2 meV per atom in an insulator, and up to 20 in a metal. Where both functionals give a crystal no moments and a gap of over 0.15 eV, and r²SCAN shows that the coarser mesh displaces its structure, that is corrected in the same way.", "caveats": ["The hcp Co that was compared keeps the crystal's symmetry. In our tests in HSE06, a state of its d orbitals with lower symmetry lay up to 0.11 eV per atom below that, though still above fcc Co."]}, "notes": ["The hcp Co that was compared keeps the crystal's symmetry. In our tests in HSE06, a state of its d orbitals with lower symmetry lay up to 0.11 eV per atom below that, though still above fcc Co."], "values": {"volume_Å3_per_atom": 10.77, "density_g_per_cm3": 5.81, "formation_energy_eV_per_atom": -2.129, "band_gap_eV": 2.54, "least_direct_gap_eV": 2.56, "magnetic_order": "antiferromagnetic", "net_spin_moment_μB_per_formula_unit": 0.0, "largest_atomic_spin_moment_μB": 2.59}, "structure": {"cell": {"a": 5.152, "c": 14.055}, "sites": [["Co", "4d", "1/3", "2/3", 0.0153], ["Co", "4d", "1/3", "2/3", 0.3059], ["Nb", "4c", 0, 0, 0.1415], ["O", "6f", 0.2887, 0, 0.25], ["O", "12g", 0.0226, 0.3426, 0.916]], "relaxed_in": "r²SCANh", "starting_structure": "a measured one from the Crystallography Open Database", "before_relaxation": {"space_group": "P-3c1", "cell": {"a": 5.174, "c": 14.146}, "sites": [["Co", "4d", "1/3", "2/3", 0.0138], ["Co", "4d", "1/3", "2/3", 0.307], ["Nb", "4c", 0, 0, 0.1422], ["O", "6f", 0.2876, 0, 0.25], ["O", "12g", 0.0235, 0.3414, 0.9153]]}}, "measured": ["Measured at 297 K: a = 5.174 Å and c = 14.146 Å (Acta Crystallographica E, 2006; COD 2208889). The relaxed volume is 1.5% smaller. In the measured cell, the relaxed fractional coordinates put every atom within 0.03 Å of its measured place."], "notes_on_the_results": {"notes": ["Relaxed Co₄Nb₂O₉: space group P-3c1, 30 atoms in the primitive cell, 10.77 Å³ per atom, 5.81 g/cm³", "Neighbours: Co1 has 6 O (3 at 2.05 and 3 at 2.15 Å) [CoO₆ octahedron, angles 82 to 100°]. Co2 has 6 O (3 at 2.00 and 3 at 2.25 Å) [CoO₆ octahedron, uneven bonds, angles 78 to 106°]. Nb has 6 O (3 at 1.89 and 3 at 2.13 Å) [NbO₆ octahedron, uneven bonds, angles 74 to 103°]. O1 has 2 Co at 2.00 Å and 2 Nb at 2.13 Å. O2 has 1 Nb at 1.89 Å and 3 Co (1 at 2.05, 1 at 2.15 and 1 at 2.25 Å). The shortest Co–Co distance is 2.94 Å, Nb–Nb 3.05 Å and Co–Nb 3.06 Å.", "Formation energy: −2.129 eV per atom, from ferromagnetic fcc Co (space group Fm-3m; r²SCANh puts this form 136 meV per atom lower than hcp Co), bcc Nb (space group Im-3m) and O₂ molecules.", "Magnetism: antiferromagnetic, with no net moment. Spins are parallel out to 3.01 Å, and opposed in all of the Co2–Co2 pairs at 3.36 Å and in none of the Co1–Co2 pairs at 3.89 Å. The spins form (001) layers 1.6 to 2.7 Å apart, three up and three down. The moments within atomic spheres, whose radii are about 0.4 of each atom's shortest bond and so grow with it, are Co1 ±2.59, Co2 ±2.55, O2 ±0.08 μB. r²SCAN searched the magnetic orders from 53 collinear starts, and its best with opposed spins was then relaxed in r²SCANh, as were parallel spins. In r²SCANh it lies 2.5 meV per Co below them. In r²SCAN itself, the best order with opposed spins lies 2.7 meV per Co below parallel spins.", "r²SCAN had relaxed the crystal to 10.76 Å³ per atom.", "Band gap (r²SCANh): 2.54 eV, indirect, from a point near k = (0.17, 0, 0.33) to L. The least direct gap is 2.56 eV, at L. On this structure r²SCAN's gap is 0.97 eV, and direct, at A. Here k is in the reciprocal axes of the conventional cell."]}, "run_times": {"this_calculation": ["The learned potential PET-OMat, first guess at the structure, which DFT may not use (30 atoms): 7 s on 4 vCPUs (Intel Xeon).", "r²SCAN single point, 13 runs (30 atoms): from 14 s (36 k-points, spin-polarised) to 51 s (50 k-points, spin-polarised, light settings) on 4 vCPUs, summing to 6.2 min.", "r²SCAN single point, 45 runs (spin-polarised): from 6 s (30 atoms, 50 k-points, light settings) to 64 s (60 atoms, 36 k-points, light settings) on 16 vCPUs, summing to 14 min.", "r²SCAN relaxation (30 atoms, 72 k-points, spin-polarised, 7 steps): 40 s on 16 vCPUs (AMD EPYC).", "r²SCAN single point, 5 runs (30 atoms, 50 k-points, spin-polarised, light settings): 21 to 65 s each on 16 vCPUs (AMD EPYC), summing to 3.0 min.", "r²SCANh single point, 2 runs (30 atoms, 36 k-points, spin-polarised): 36 to 56 s each on 32 vCPUs.", "r²SCANh single point (30 atoms, 36 k-points, spin-polarised): 49 s on 16 vCPUs (AMD EPYC).", "PBEsol+U single point, 4 runs (30 atoms, 9 k-points, spin-polarised): 6 to 7 s each on 4 vCPUs (AMD EPYC), summing to 27 s.", "PBEsol+U search for the lowest filling of the orbitals, 2 runs (30 atoms, 9 k-points, spin-polarised, light settings): 1.9 to 2.1 min each on 4 vCPUs (AMD EPYC).", "r²SCANh single point, 2 runs (30 atoms, 36 k-points, spin-polarised): 1.9 to 4.1 min each on 32 vCPUs.", "r²SCANh relaxation, 2 runs (30 atoms, 36 k-points, spin-polarised): 2.8 min (7 steps) and 3.2 min (6 steps) on 32 vCPUs (Intel Xeon).", "r²SCAN single point with band energies, 2 runs (30 atoms, 144 k-points, spin-polarised): 17 s (bands at 8 k-points) and 26 s (bands at 79 k-points) on 16 vCPUs (AMD EPYC).", "r²SCANh single point with band energies (30 atoms, 36 k-points, bands at 3 k-points, spin-polarised): 81 s on 16 vCPUs (AMD EPYC).", "Together these used 14 vCPU-hours."]}}